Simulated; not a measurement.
{"formula": "Ba3Ga10GeO20", "space_group": "C2/m", "property": "electronic permittivity and Born charges", "method": {"name": "HSE06 perturbation theory, with the ions held, on the structure from r²SCAN", "program": "dft", "known_error": "In our tests of HSE06 on 19 crystals without moments, the electronic permittivity was typically 2% from the measured one, and at worst 35% too low."}, "notes": ["The indices and the reflectance, at normal incidence, hold well below the gap and above the vibrations, and the polarisability is by Clausius and Mossotti's relation. A single permittivity is a mean over directions, and the single index and the reflectance follow from the mean electronic permittivity. The principal indices are listed lowest first, and the birefringence is their spread.", "Tensors have x along a and y in the plane of a and b, and a Born tensor is that of the atom at its site's listed position, with a row for each direction of the field. An element's sites are numbered in the structure's order.", "The structure's stability wasn't tested in HSE06.", "The remaining notes are on the crystal's structure and ground state.", "The gap in r²SCAN is typically 20 to 30% too narrow, by our tests."], "caution": "Some of these results are doubtful; see the notes after them.", "values": {"electronic_permittivity": 3.29, "refractive_index": 1.81, "principal_refractive_indices": [1.8, 1.809, 1.828], "birefringence": 0.028, "reflectance_below_the_gap": 0.083, "electronic_polarisability_Å3_per_formula_unit": 46.7, "electronic_permittivity_tensor": [[3.24, 0, 0.01], [0, 3.27, 0], [0.01, 0, 3.34]], "born_charges_e": [{"site": "Ba1", "mean": 2.77, "tensor": [[3.04, 0, 0.3], [0, 2.39, 0], [0.22, 0, 2.88]]}, {"site": "Ba2", "mean": 2.7, "tensor": [[2.79, 0, 0.06], [0, 2.45, 0], [0.09, 0, 2.86]]}, {"site": "Ga1", "mean": 3.3, "tensor": [[3.21, 0, -0.15], [0, 3.25, 0], [-0.14, 0, 3.44]]}, {"site": "Ga2", "mean": 2.8, "tensor": [[2.69, -0.12, 0.19], [-0.07, 2.86, -0.08], [0, 0.01, 2.84]]}, {"site": "Ga3", "mean": 2.77, "tensor": [[2.68, -0.14, -0.1], [-0.01, 2.89, 0.04], [0.03, -0.19, 2.73]]}, {"site": "Ge", "mean": 3.91, "tensor": [[3.73, 0, -0.56], [0, 3.99, 0], [-0.25, 0, 4.01]]}, {"site": "O1", "mean": -2.04, "tensor": [[-1.57, 0, -0.18], [0, -2.56, 0], [-0.18, 0, -1.98]]}, {"site": "O2", "mean": -2.16, "tensor": [[-1.95, 0, -0.15], [0, -2.08, 0], [-0.1, 0, -2.45]]}, {"site": "O3", "mean": -2.08, "tensor": [[-1.95, 0.52, -0.15], [0.48, -1.97, 0.15], [-0.14, 0.15, -2.32]]}, {"site": "O4", "mean": -2.06, "tensor": [[-2.09, 0.53, 0.26], [0.47, -2.13, 0.35], [0.26, 0.41, -1.97]]}, {"site": "O5", "mean": -2.02, "tensor": [[-1.73, 0.2, 0.26], [0.12, -2.16, -0.3], [0.18, -0.25, -2.16]]}, {"site": "O6", "mean": -1.98, "tensor": [[-2.54, -0.19, -0.19], [-0.15, -1.62, -0.2], [-0.16, -0.19, -1.77]]}]}, "structure": {"cell": {"a": 15.949, "b": 11.693, "c": 5.088, "beta": 107.54}, "sites": [["Ba", "2a", 0, 0, 0], ["Ba", "4i", 0.281, 0, 0.2581], ["Ga", "4h", 0, 0.367, 0.5], ["Ga", "8j", 0.1371, 0.289, 0.1662], ["Ga", "8j", 0.1458, 0.1382, 0.6607], ["Ge", "2b", 0, 0.5, 0], ["O", "4i", 0.098, 0, 0.5259], ["O", "4i", 0.4375, 0, 0.625], ["O", "8j", 0.0696, 0.3851, 0.8954], ["O", "8j", 0.0843, 0.2567, 0.4394], ["O", "8j", 0.1408, 0.1473, 0.0165], ["O", "8j", 0.2388, 0.3653, 0.3264]], "relaxed_in": "r²SCAN", "starting_structure": "a guess, made by putting other elements into another crystal's structure, and relaxing or resizing it with learned potentials"}, "ground_state": {"method": "r²SCAN", "program": "dft", "energy_above_hull_meV_per_atom": 0, "magnetic_order": "none"}, "notes_on_the_results": {"notes": ["Those differ slightly, which adds to the error of any difference between the runs, and can by itself fail a check.", "The field's k-mesh was a little too coarse. So HSE06's response is corrected by two thirds of the change that r²SCAN shows from that mesh to a converged one, since HSE06's electronic permittivity changed by about that share in our tests. Uncorrected, the mean electronic permittivity is 3.27."]}, "run_times": {"this_property": ["HSE06 single point (34 atoms, 9 k-points): 47 s on 16 vCPUs (Intel Xeon).", "HSE06 DFPT permittivity and Born charges with their ground state (34 atoms, 9 k-points): 23 min on 16 vCPUs (Intel Xeon).", "r²SCAN DFPT permittivity and Born charges with their ground state (34 atoms, 9 k-points): 2.5 min on 16 vCPUs (Intel Xeon).", "r²SCAN DFPT permittivity and Born charges with their ground state (34 atoms, 24 k-points, further k-points of its own for the field's response): 75 s on 16 vCPUs (Intel Xeon).", "Together these used 7.4 vCPU-hours."]}}